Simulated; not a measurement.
{"material": "amorphous SiO₂/largely crystalline HfO₂ with an oxide layer of 75% Y and 25% Lu", "family": "dipole layers between amorphous silica and largely crystalline hafnia", "design": {"dopant": "Y", "codopant": "Lu", "share": 25}, "added_cations_1e14_per_cm2": {"Lu": 1.81, "Y": 5.44}, "method": "Learned potentials made this structure. NEP89 quenched the two films, and PET-MAD relaxed them, and then, with every mass set to 25 u, melted the middle of the stack at 5000 K, held it at 3200 K for 4.5 ps, cooled it to 1400 K in 9 ps and then to 100 K, and relaxed it. r²SCAN in our DFT code at 500 eV (PAW, Γ point, dipole correction) then relaxed it for up to 12 steps, towards 0.12 eV/Å. Atoms tagged 0 stayed where the potentials put them, and those tagged 2 moved as one body. The undoped stacks' and crystalline oxides' values were calculated beforehand in our DFT code, with the same PAW files. A threshold shift is the vacuum step of a blank, which is the same stack with a layer of HfO₂, less this stack's.", "check_against_measurements": {"summary": "This method missed its check against measured shifts twice. At first, against the stack with no layer, only three of La, Al, Y, Mg and Sc had the right sign, where four were asked. The blank was brought in after that, and Ti, Ta, Sr and three lanthanides were tried, the last with Y standing in for them in the melt. Differences between layers were then 0.32 V off (root mean square), where 0.25 was allowed and predicting no change gives 0.44. Against the blank, ten of the 11 shifts were too negative, and two of the three measured as positive weren't reproduced. The most negative shift was about twice the largest reported for it, and for the four new elements with negative measured shifts, differences were no better than predicting none. So the check supports a large change's direction, and not its size. Most measured doses are unknown, and two values are inferred from abstracts. The other elements, and the gap, thickness and energy, are unchecked.", "properties": {"threshold shift": {"bar": "missed, with differences between layers 0.32 V off, where 0.25 was allowed and predicting no change gives 0.44, and two of three measured positive shifts not reproduced", "least_change_taken_as_resolved": "0.75 V"}}}, "limits": "There is no silicon channel, gate metal or fixed charge, and the layer was put at the interface by hand. The potentials have no explicit long-range electrostatics. PET-MAD's energies favour large dipoles more than r²SCAN's do, so it probably exaggerates differences between layers. The slab's free faces can set its gap. The melt's height is fixed by an assumed volume for each oxide, which the added thickness mostly repeats.", "zero_of_the_shifts": "The blank only adds HfO₂ to HfO₂, which should shift nothing, yet its vacuum step lies 0.26 ± 0.05 V from that of the stack with no layer, for an unknown cause. So the zero of these shifts is unsure by about that much, and those from the blank were mostly more negative than the measured ones.", "cells": 128, "threshold_shift_V": {"mean": -0.288, "standard_error": 0.077}, "added_thickness_angstrom": {"mean": 2.543, "standard_error": 0.024}, "slab_gap_r2SCAN_plus_HSE06_opening_eV": {"mean": 4.925, "standard_error": 0.048}, "energy_per_cation_from_crystalline_oxide_eV": {"mean": -0.027, "standard_error": 0.033}, "single_cells_shifts_V": [-0.57, 0.58, 0.58, 2.0, -1.41, 0.13, 0.2, -0.68, 0.66, -0.68, -0.74, 0.76, -0.4, 0.59, -0.44, -0.84, -0.37, -1.75, 1.16, -0.6, -3.46, 0.38, 0.56, 0.7, -1.8, -0.19, -2.53, 0.57, 0.96, -0.4, -0.23, -1.75, 0.29, -1.55, -0.07, -1.04, -0.57, 0.56, -0.57, 0.35, 0.97, -0.15, -1.62, 0.49, -0.51, -0.34, 0.24, -0.14, 0.29, -0.28, -0.92, 0.46, -0.78, -0.22, -0.92, -1.33, -0.93, -0.63, -0.77, -1.45, -1.12, -0.06, -0.04, -1.05, 0.48, 0.34, -0.39, 1.25, -0.26, -0.62, -0.65, 0.56, 0.64, 1.31, -0.94, -0.94, -1.29, -1.1, -0.8, 0.72, -1.11, 1.15, 0.44, -1.18, -1.08, -1.0, 0.46, 0.9, -1.18, 0.5, -0.27, -0.11, -0.82, -0.83, 0.43, 0.83, -0.82, -2.03, -1.03, -0.7, -1.13, -0.7, -0.74, 0.44, 1.37, -0.11, -1.63, 0.46, 0.17, -0.69, -1.67, 0.1, -0.2, -0.62, 0.66, -0.08, -0.12, -0.16, 1.02, -0.74, -0.68, -0.49, -0.56, 0.61, -0.53, 0.59, -0.47, 0.51], "report": "Means over 128 cells, each ± its standard error. Learned potentials melted, quenched and relaxed them, and r²SCAN relaxed their middles further.\nThreshold shift from the blank: −0.29 ± 0.08 V. Single cells scatter by 0.87 V, with quartiles of −0.83, −0.36 and +0.46 V.\nThat is a dipole of −0.11 ± 0.03 D for each added cation, counted positive where the hafnia's side is positive.\nFrom the stack with no layer, the shift would be −0.02 ± 0.09 V. The check against measurements didn't settle which zero is better.\nFormal ionic charges on the same atoms, with no electronic screening, would give −0.09 ± 0.34 V from the blank.\nIn 4 of the cells, HSE06 at fixed atoms moves the shift by +0.07 ± 0.04 V. That isn't included.\nNo measured shift was compared for Lu.\nMeasured with Y alone, in other stacks: −0.14 V for 0.1 nm of its oxide, and −0.22 V for 0.7 nm (Zheng et al., IEEE Transactions on Electron Devices, 2022).\nLu: effective coordination number 5.2, with Lu–O bonds of 2.21 Å. Of its oxygens, 45% also bind Si and 53% Hf. Its depths have a standard deviation of 1.9 Å.\nY: effective coordination number 5.2, with Y–O bonds of 2.26 Å. Of its oxygens, 45% also bind Si and 58% Hf. Its depths have a standard deviation of 1.9 Å.\nAgainst the stack with no layer, Si–O–Si bridges change by −2.8 ± 0.2 a cell, and oxygens on just one Si by +5.7 ± 0.4. Against the blank, whose HfO₂ itself opens about two bridges, they change by −0.8 ± 0.2 and +1.6 ± 0.4.\nThickness added to the stack with no layer: +2.54 ± 0.02 Å. The melt was held 2.68 Å taller, by an assumed 36.9 Å³ for each added cation with its oxygen, so this thickness mostly repeats an input.\nGap of the whole slab: 4.92 ± 0.05 eV, against 5.09 in the blank. It is r²SCAN's mean of 3.92 eV, plus the 1.01 eV that HSE06 adds in 4 of the cells.\nIn r²SCAN the highest filled state lies 94% on O, with 21% in the two unmelted outer layers. In r²SCAN the lowest empty state lies 47% on O, 43% on Hf, with 63% in the two unmelted outer layers. A state's shares are as our DFT code divides it among the atoms, and another division would give other shares.\nEnergy to take in a cation from Lu₂O₃ (space group 206, relaxed in r²SCAN in VASP) and Y₂O₃ (space group 206, relaxed in r²SCAN in VASP): −0.03 ± 0.03 eV. It includes what the fast quench leaves in the glass.\nr²SCAN's root mean square force on the melted atoms was 0.20 eV/Å before it relaxed them. The largest force left in a cell has a median of 0.10 eV/Å, and is at most 3.48.", "run_times": ["melt and quench of 2 cells with the learned potential PET-MAD, 64 runs (164 atoms): 2,551 to 5,134 s each on 4 vCPUs (AMD EPYC, Intel Xeon).", "r²SCAN relaxation in our DFT code, 128 runs (164 atoms): 140 to 786 s each on 16 vCPUs (AMD EPYC, Intel Xeon).", "HSE06 single point in our DFT code, 4 runs (164 atoms): 558 to 772 s each on 16 vCPUs (AMD EPYC)."]}